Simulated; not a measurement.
{"formula": "Y3Ga2Ge3", "space_group": "I4cm", "property": "optical response and colour of a metal", "method": {"name": "r²SCAN", "program": "dft", "known_error": "In our tests on 21 metals, its reflectance near 633 nm missed the measured one by 4 percentage points in the median, but by 19 to 28 in copper, TiN and AuAl₂, and in an earlier test by 38 in VN."}, "notes": ["The spectrum is that of independent particles, without local fields or spin–orbit coupling. The free electrons' damping isn't calculated, but taken as 0.1 eV. The transitions between bands are smeared by 0.1 eV, and their lifetimes, which would smooth peaks and dips, are left out.", "A reflectance is a flat surface's at normal incidence, and the colour is that of its mirror reflection in daylight. They and ε are means over polarisations. The film is free-standing and has that mean ε, and the sunlight is AM1.5G. The sphere is far smaller than the wavelength, and a value for a range is a mean over photon energy. The dip is the lowest clear local minimum from 390 to 750 nm, and its place is only rough.", "The lowest plasmon is taken as the first energy at which ε₁ rises through zero with an ε₂ under 2, or under 5 if that zero is sharp. The strongest peak of energy loss can lie far higher. Over 8 eV ε₁ often grazes zero, so the plasmon can be many eV wide, and another zero could have counted. Its energy hasn't been tested against measurement."], "values": {"unscreened_plasma_energy_of_free_electrons_eV": 2.91, "least_unscreened_plasma_energy_over_polarisations_eV": 2.55, "polarisation_of_plasmon_and_onset": "along c", "lowest_plasmon_eV": 15.15, "interband_onset_eV": null, "reflectance_percent": {"450 nm": 53, "550 nm": 54, "633 nm": 57, "650 nm": 58}, "permittivity_at_633_nm": {"ε1": -0.54, "ε2": 24}, "dip_in_reflectance": {"wavelength_nm": 490, "reflectance_percent": 51}, "interband_ε2": {"0.5 eV": 48, "0.75 eV": 42, "1 eV": 40, "1.25 eV": 33, "1.5 eV": 27, "2 eV": 23, "3 eV": 18, "5 eV": 8.9}, "plasmonic_quality_−ε1/ε2_at_633_nm": 0.02, "colour_CIELAB": {"L*": 78, "a*": 2, "b*": 1, "C*": 2}, "sunlight_absorbed_by_an_opaque_piece_percent": 43, "daylight_through_a_10_nm_film_percent": 21, "width_of_hyperbolic_range_eV": 0.0, "absorption_of_a_small_sphere_in_water_um2_per_um3": {"400 to 700 nm": 13, "700 to 1350 nm": 4.4}, "mean_interband_ε2_from_800_to_2500_nm": 38}, "structure": {"cell": {"a": 7.84, "c": 10.999}, "sites": [["Y", "4a", 0, 0, 0], ["Y", "8c", 0.1645, 0.6645, 0.2411], ["Ga", "8c", 0.1376, 0.6376, 0.9303], ["Ge", "4a", 0, 0, 0.2515], ["Ge", "8c", 0.1486, 0.6486, 0.5487]], "relaxed_in": "r²SCAN", "starting_structure": "a guess, made by putting other elements into another crystal's structure, and relaxing or resizing it with learned potentials"}, "ground_state": {"method": "r²SCAN", "program": "dft", "energy_above_hull_meV_per_atom": 3, "magnetic_order": "none"}, "notes_on_the_results": {"notes": ["The free electrons' plasma energy is 2.91 eV (2.5 across c and 3.5 along c). The plasmon is given for light polarised along c, where the crystal conducts best. That polarisation's ε₁ first rises through zero at 0.64 eV, but with an ε₂ of 44 that is too damped to count as a plasmon. The lowest zero that is sharp, or has little loss, is the plasmon at 15.15 eV.", "For light polarised along c, the ε₂ of the transitions between bands is already over 1 at 0.3 eV, the lowest energy that is looked at, so no onset is given. A clear window, in which it stays under 1 just above the plasmon, is looked for only where the plasmon lies under 5 eV.", "The absorption of a small sphere of it in water has no strong, clear peak between 0.5 and 5 eV, but rises to 61 μm² per μm³ by 5 eV. The sphere's plasmon needs ε₁ near −3.5 and a small ε₂.", "From 0.38 eV to 0.64 eV, ε₁ is negative for one polarisation and positive for another, and that is the widest of several such stretches. But to count as hyperbolic it has to be larger in size than ε₂ in both, and no such range is 0.05 eV wide. Within that stretch it comes nearest at 0.52 eV, where ε is 14 + 58i across c and −12 + 45i along c."]}, "run_times": {"this_property": ["r²SCAN single point with independent-particle optics (16 atoms, 192 k-points, 228 bands, k·p interpolation between the k-points): 5.6 min on 4 vCPUs (Intel Xeon)."]}}